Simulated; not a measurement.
{"material": "W(110) on MgF₂(110) (rutile structure)", "family": "metal films on oxides and halides", "design": {"metal": "W(110)", "substrate": "MgF2(110)"}, "interface": "W(110) on MgF₂(110) (rutile structure)", "metal_structure": "bcc", "model": "A clean film on a clean face, at 0 K. It is strained to a common cell with at least six of its atoms to a layer, and never to a smaller one or a multiple of that, even where the two lattices match, so it usually meets the face at many different sites. The work of adhesion is the work to part them, or twice the metal's surface energy if that is less. The contact angle follows from it by the Young–Dupré equation.", "method": "r²SCAN+rVV10 with PAW at 450 eV, in the DFT code. The learned potential PET-MAD searched for the face's reconstruction and the film's placing, and DFT relaxed the lowest that it found, with the ceramic's lower half held and the film's outer layers rigid. There is no dipole correction. Each material's crystal and surface energy, and an insulator's band edges, were calculated once beforehand, and aren't among this design's timed runs.", "check_against_measurements": {"summary": "The work of adhesion was compared with published wetting, mostly read at second hand (Harding 1970, Ogino 1973, Li 1992, Gladkikh 2015, and others). Nearly all is of liquid drops, whose works were divided by 0.78, the median ratio of the liquids' measured tensions to the calculated surface energies. On 46 pairs, changes were 0.73 J/m² off, against 0.84 for predicting none, but changes of substrate alone were no better than predicting none, and Fe, Co and Ni on silica came out about 1 J/m² too low. So the least change is supported only for a change of metal. A single contact angle, fitted to all pairs, does better, at 0.60. Pairs that reacted in the laboratory were left out, though some are allowed here, such as Ti on MgO. The angle was not scored, and the height and the barrier are unchecked. Three pairs that were found later, on Y₂O₃ and BaTiO₃, were missed by 0.4 to 0.6 J/m², and leave those figures nearly as they are. Only 16 of the listed crystals were compared, so the rest are unchecked, as are films of Sb, Bi and compounds.", "properties": {"work of adhesion": {"bar": "missed, with an error in a change of 0.73 J/m² where at most 0.45 was allowed, and 73% of signs right where 80% were needed", "least_change_taken_as_resolved": "0.8 J/m²"}}, "failed": {"a work of adhesion's change between two substrates": "an error in a change of 0.68 J/m², against a bar of 0.45 and 0.60 for predicting no change"}}, "work_of_adhesion_J_per_m2": 0.73, "work_to_part_J_per_m2": 0.73, "work_to_part_before_sides_relax_J_per_m2": 1.01, "work_to_part_by_PET_MAD_J_per_m2": 0.29, "given_back_as_sides_relax_J_per_m2": {"film": 0.04, "ceramic": 0.24}, "contact_angle_degrees": 145, "metal_surface_energy_J_per_m2": 3.91, "ceramic_surface_energy_mean_of_both_faces_J_per_m2": 0.91, "first_layer_above_highest_ceramic_atom_angstrom": 2.19, "first_layer_to_nearest_ceramic_atom": {"W–F": {"least_angstrom": 2.26, "mean_angstrom": 3.0, "film_atoms": 8, "film_atoms_near_the_least": 3, "near_means_within_angstrom": 0.35}, "W–Mg": {"least_angstrom": 3.53, "mean_angstrom": 3.64, "film_atoms": 8, "film_atoms_near_the_least": 8, "near_means_within_angstrom": 0.35}}, "in_the_top_angstrom_of_a_cell_of_the_bare_face": "1 F", "area_angstrom2": 59.3, "film_principal_strains": [0.0299, 0.0194], "angle_as_laid_between_film_shortest_in_plane_bond_and_face_shortest_repeat_degrees": 35.5, "k_mesh": [4, 3, 1], "electron_barrier_with_HSE06_edges_eV": 2.94, "ceramic_HSE06_gap_on_its_mesh_eV": 9.54, "barrier_range_over_the_middle_atoms_eV": 1.15, "barrier_definition": "The bulk's HSE06 conduction edge, lined up on the electrostatic potential at the slab's middle atoms, less the slab's r²SCAN+rVV10 Fermi level. The range is the span of those atoms' line-ups. That span is between single sites of a thin, relaxed slab, and isn't the mean's error. In 173 test designs the innermost atoms alone moved the mean by at most about 0.25 eV.", "bulk_HSE06_and_r2SCAN_edges_seconds_on_16_CPUs": 7, "structure_relaxed_by_PET_MAD": {"cell_angstrom": [[-6.511, 0.0, 0.0], [0.0, -9.115, 0.0], [0.0, 0.0, 28.774]], "elements": ["F", "F", "F", "Mg", "Mg", "Mg", "Mg", "Mg", "Mg", "F", "F", "F", "F", "F", "F", "F", "F", "F", "F", "F", "F", "Mg", "Mg", "Mg", "Mg", "Mg", "Mg", "F", "F", "F", "F", "F", "F", "F", "F", "F", "F", "F", "F", "Mg", "Mg", "Mg", "Mg", "Mg", "Mg", "F", "F", "F", "F", "F", "F", "F", "F", "F", "W", "W", "W", "W", "W", "W", "W", "W", "W", "W", "W", "W", "W", "W", "W", "W", "W", "W", "W", "W", "W", "W", "W", "W", "W", "W", "W", "W", "W", "W", "W", "W"], "positions_angstrom": [[-3.255, -6.081, 5.5], [-3.255, -3.042, 5.5], [-3.255, -0.004, 5.5], [-3.253, -4.561, 6.635], [-3.253, -1.523, 6.635], [-3.253, -7.6, 6.635], [-6.509, -6.079, 6.85], [-6.509, -3.041, 6.85], [-6.509, -0.003, 6.85], [-5.281, -4.56, 6.673], [-5.281, -1.522, 6.673], [-5.281, -7.598, 6.673], [-1.224, -4.56, 6.669], [-1.224, -1.522, 6.669], [-1.224, -7.598, 6.669], [-3.253, -6.079, 8.052], [-3.253, -3.04, 8.052], [-3.253, -0.002, 8.052], [-6.511, -6.077, 8.766], [-6.511, -3.039, 8.766], [-6.511, -0.0, 8.766], [0.0, -4.557, 10.04], [0.0, -1.519, 10.04], [0.0, -7.596, 10.04], [-3.256, -6.076, 10.04], [-3.256, -3.038, 10.04], [-3.256, 0.0, 10.04], [-1.971, -4.557, 10.04], [-1.971, -1.519, 10.04], [-1.971, -7.596, 10.04], [-4.54, -4.557, 10.04], [-4.54, -1.519, 10.04], [-4.54, -7.596, 10.04], [-6.532, -6.077, 11.358], [-6.489, -3.028, 11.369], [-6.492, -0.011, 11.37], [-3.242, -6.077, 12.002], [-3.264, -3.02, 12.024], [-3.262, -0.014, 12.026], [-3.236, -4.562, 13.245], [-3.263, -1.516, 13.313], [-3.236, -7.588, 13.253], [-6.549, -6.075, 13.356], [-6.476, -3.035, 13.363], [-6.48, 0.001, 13.367], [-5.217, -4.607, 13.328], [-5.234, -1.517, 13.42], [-5.217, -7.546, 13.326], [-1.254, -4.504, 13.309], [-1.286, -1.519, 13.374], [-1.256, -7.644, 13.311], [-2.899, -6.07, 14.486], [-3.399, -3.113, 14.541], [-3.394, 0.072, 14.548], [-8.695, -10.61, 16.778], [-7.103, -8.305, 16.719], [-8.785, -15.168, 16.606], [-7.105, -12.915, 16.72], [-5.563, -10.614, 16.712], [-10.381, -8.356, 16.681], [-5.514, -15.165, 16.735], [-10.382, -12.858, 16.673], [-10.382, -10.608, 18.837], [-8.764, -8.305, 18.83], [-10.368, -15.162, 18.831], [-8.764, -12.908, 18.83], [-7.124, -10.606, 18.832], [-5.495, -8.332, 18.832], [-7.116, -15.165, 18.838], [-5.497, -12.882, 18.833], [-8.753, -10.606, 21.039], [-7.125, -8.327, 21.039], [-8.753, -15.163, 21.039], [-7.125, -12.884, 21.039], [-5.497, -10.606, 21.039], [-10.381, -8.327, 21.039], [-5.497, -15.163, 21.039], [-10.381, -12.884, 21.039], [-10.381, -10.606, 23.274], [-8.753, -8.327, 23.274], [-10.381, -15.163, 23.274], [-8.753, -12.884, 23.274], [-7.125, -10.606, 23.274], [-5.497, -8.327, 23.274], [-7.125, -15.163, 23.274], [-5.497, -12.884, 23.274]]}, "structure_relaxed_by_DFT": {"cell_angstrom": [[-6.511, 0.0, 0.0], [0.0, -9.115, 0.0], [0.0, 0.0, 28.774]], "elements": ["F", "F", "F", "Mg", "Mg", "Mg", "Mg", "Mg", "Mg", "F", "F", "F", "F", "F", "F", "F", "F", "F", "F", "F", "F", "Mg", "Mg", "Mg", "Mg", "Mg", "Mg", "F", "F", "F", "F", "F", "F", "F", "F", "F", "F", "F", "F", "Mg", "Mg", "Mg", "Mg", "Mg", "Mg", "F", "F", "F", "F", "F", "F", "F", "F", "F", "W", "W", "W", "W", "W", "W", "W", "W", "W", "W", "W", "W", "W", "W", "W", "W", "W", "W", "W", "W", "W", "W", "W", "W", "W", "W", "W", "W", "W", "W", "W", "W"], "positions_angstrom": [[-3.255, -6.081, 5.5], [-3.255, -3.042, 5.5], [-3.255, -0.004, 5.5], [-3.253, -4.561, 6.635], [-3.253, -1.523, 6.635], [-3.253, -7.6, 6.635], [-6.509, -6.079, 6.85], [-6.509, -3.041, 6.85], [-6.509, -0.003, 6.85], [-5.281, -4.56, 6.673], [-5.281, -1.522, 6.673], [-5.281, -7.598, 6.673], [-1.224, -4.56, 6.669], [-1.224, -1.522, 6.669], [-1.224, -7.598, 6.669], [-3.253, -6.079, 8.052], [-3.253, -3.04, 8.052], [-3.253, -0.002, 8.052], [-6.511, -6.077, 8.766], [-6.511, -3.039, 8.766], [-6.511, -0.0, 8.766], [0.0, -4.557, 10.04], [0.0, -1.519, 10.04], [0.0, -7.596, 10.04], [-3.256, -6.076, 10.04], [-3.256, -3.038, 10.04], [-3.256, 0.0, 10.04], [-1.971, -4.557, 10.04], [-1.971, -1.519, 10.04], [-1.971, -7.596, 10.04], [-4.54, -4.557, 10.04], [-4.54, -1.519, 10.04], [-4.54, -7.596, 10.04], [-6.534, -6.076, 11.322], [-6.494, -3.029, 11.342], [-6.496, -0.009, 11.342], [-3.247, -6.074, 11.981], [-3.263, -3.017, 12.005], [-3.262, -0.015, 12.006], [-3.242, -4.564, 13.242], [-3.279, -1.515, 13.317], [-3.24, -7.582, 13.246], [-6.556, -6.074, 13.314], [-6.488, -3.037, 13.351], [-6.488, 0.003, 13.353], [-5.229, -4.606, 13.272], [-5.248, -1.516, 13.336], [-5.227, -7.543, 13.27], [-1.262, -4.504, 13.25], [-1.302, -1.517, 13.342], [-1.26, -7.643, 13.254], [-2.9, -6.071, 14.478], [-3.429, -3.118, 14.529], [-3.42, 0.086, 14.533], [-8.68, -10.609, 16.784], [-7.1, -8.316, 16.739], [-8.778, -15.167, 16.642], [-7.101, -12.904, 16.741], [-5.564, -10.608, 16.738], [-10.389, -8.366, 16.685], [-5.51, -15.166, 16.738], [-10.386, -12.856, 16.682], [-10.38, -10.611, 18.843], [-8.762, -8.313, 18.836], [-10.372, -15.167, 18.826], [-8.762, -12.907, 18.836], [-7.121, -10.61, 18.843], [-5.497, -8.325, 18.845], [-7.121, -15.167, 18.845], [-5.496, -12.895, 18.845], [-8.752, -10.61, 21.043], [-7.125, -8.331, 21.043], [-8.752, -15.167, 21.043], [-7.125, -12.888, 21.043], [-5.497, -10.61, 21.043], [-10.38, -8.331, 21.043], [-5.497, -15.167, 21.043], [-10.38, -12.888, 21.043], [-10.38, -10.61, 23.278], [-8.753, -8.331, 23.278], [-10.38, -15.167, 23.278], [-8.753, -12.888, 23.278], [-7.125, -10.61, 23.278], [-5.497, -8.331, 23.278], [-7.125, -15.167, 23.278], [-5.497, -12.888, 23.278]]}, "run_times": ["search of a film's placings with PET-MAD (86 atoms): 75 s on 16 vCPUs (AMD EPYC).", "r²SCAN+rVV10 relaxation of a slab, 5 runs (32 to 86 atoms): 25 to 206 s each on 16 vCPUs (AMD EPYC, Intel Xeon).", "r²SCAN+rVV10 levels of a slab (86 atoms): 50 s on 16 vCPUs (AMD EPYC)."]}